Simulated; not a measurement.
{"formula": "Cd2SeS", "space_group": "P3m1", "property": "point defect", "of": {"defect": "Se on S's site"}, "method": {"name": "r²SCAN+rVV10 supercell at one k-point, searched from several starting structures in PBEsol, corrected for its size, and set against HSE06's band edges", "program": "VASP 6.6.1, with our DFT code for the band edges and the permittivity, and pydefect 0.10.1 for the correction", "known_error": "This sort of defect wasn't checked systematically, but donors' levels deeper than 0.1 eV were 0.4 eV from measured ones on average, and anion vacancies' 0.6 eV; formation energies were 0.5 eV off for Schottky and Frenkel pairs, nearly all in halides, and a like calculation of neutral oxygen vacancies was 0.8 eV off."}, "notes": ["Charges from +2 to −2 were calculated, in a supercell of 48 atoms whose images lie 10.9 Å apart. There, at one mean-value k-point, away from Γ, VASP relaxed 17 defect structures with PBEsol, and then, with r²SCAN+rVV10, the best at each charge that the defect held. A relaxation stops, often at its first step in the second functional, once it is predicted to gain under 4 meV more in the first or 8 meV in the second, and that gain is counted. One that runs out of steps may have up to 50 meV left. The size correction (after Kumagai and Oba) uses a static permittivity of 9.1 to 9.6 by axis.", "An electron that might trap itself beside it wasn't sought. Only the nearest neighbours are listed, so longer bonds may be left out.", "The remaining notes are on the crystal's structure and ground state.", "The gap in r²SCAN+rVV10 is typically 20 to 30% too narrow, by our tests."], "caution": "Some of these results are doubtful; see the notes after them.", "structure": {"cell": {"a": 4.227, "c": 6.896}, "sites": [["Cd", "1a", 0, 0, 0], ["Cd", "1b", "1/3", "2/3", 0.4787], ["Se", "1a", 0, 0, 0.6162], ["S", "1b", "1/3", "2/3", 0.111]], "relaxed_in": "r²SCAN+rVV10", "starting_structure": "a calculated one from the Materials Project"}, "values": {"host_band_gap_eV": 1.73, "stable_charges": [0], "transition_levels": [], "formation_energy_with_fermi_level_at_valence_band_top_eV": {"0": 0.01}, "formation_energy_with_fermi_level_in_mid_gap_eV": 0.01, "growth_for_these_energies": {"favours_the_defect": "most", "chemical_potentials_from_elements_at_0_K_eV": {"Se": 0.0, "S": -0.12}, "in_equilibrium_with": ["the phases into which the crystal would decompose, in its place", "solid CdS from the Materials Project", "solid CdSe from the Materials Project"]}}, "ground_state": {"method": "r²SCAN+rVV10", "program": "our DFT code", "energy_above_hull_meV_per_atom": 7, "magnetic_order": "none"}, "notes_on_the_results": {"notes": ["Aligned by the mean electrostatic potential, HSE06's valence-band top lies 0.30 eV below r²SCAN+rVV10's, and its conduction-band bottom 0.25 eV above r²SCAN+rVV10's, whose gap is 1.18 eV with the supercell's settings. Unless it is said below, a deep level stays put while those edges move, so its depth changes by that edge's shift.", "The defect is neutral at every Fermi level, with no level in the gap.", "At a charge of 0, it has 4 Cd at 2.64 Å, where S had 4 Cd at 2.55 Å.", "These energies put the crystal 7 meV per atom above its competing phases of other formulas, which is within the functional's error, so it is taken as level with them, which narrows the chemical potentials' range or fixes them.", "With the Fermi level at the valence-band top, the formation energy is 1.13 eV at a charge of +2. By these runs that charge is never stable, and in a larger cell the defect may not keep it."]}, "run_times": {"this_property": ["Our DFT code, r²SCAN single point, 2 runs (4 atoms): 7 s (144 k-points) and 11 s (450 k-points) on 4 vCPUs (AMD EPYC).", "Our DFT code, r²SCAN single point with band energies, 3 runs (4 atoms): from 7 s (144 k-points, bands at 3 k-points) to 11 s (240 k-points, bands at 4 k-points) on 4 vCPUs (AMD EPYC), summing to 28 s.", "Our DFT code, HSE06 single point (4 atoms, 196 k-points): 14 s on 16 vCPUs (AMD EPYC).", "Our DFT code, r²SCAN DFPT Γ-point phonons, permittivity and Born charges with their ground state (4 atoms, 243 k-points, further k-points of its own for the field's response): 39 s on 16 vCPUs (AMD EPYC).", "pydefect, finite-size charge corrections, 14 runs: 2 to 4 s each on 4 vCPUs (AMD EPYC), summing to 45 s.", "Its runs, timed or not, include those on the perfect crystal, and any on an element, but not those behind its hull of competing phases."]}}